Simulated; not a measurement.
{"formula": "Cs2Pt(CN)4Br2", "space_group": "C2/c", "property": "relaxed structure and formation energy", "method": {"name": "r²SCAN", "program": "dft", "known_error": "On compounds other than oxides and halides in our tests, it missed measured formation enthalpies by 0.06 eV per atom and volumes by 1.6% on average. Its competing phases and elements may have used any of our builds. Put on one zero, their energies agreed within 0.13 meV per atom in nine of ten, but about one magnetic run in fifty ended in another state."}, "notes": ["The values with spin–orbit coupling rest on a further run, with no atom moved. All the others leave it out.", "The hull is built from a list of measured and predicted phases of these elements, in the same method. Most of those were relaxed by a learned potential and then loosely by DFT, which in a few left the potential's cell as it was.", "In our tests the cohesive energies of 22 transition metals missed by 0.4 eV per atom on average, and a compound carries its elements' errors in proportion.", "A label such as C1 counts that element's sites, in the structure's order.", "Our list of phases has no other structure of this formula, so none was compared.", "In our tests on compounds of Rh, Ir, Pd, Pt or Au with oxygen or a halogen, the gap in r²SCAN was typically 30 to 50% narrower than HSE06's, which may itself be too wide.", "With spin–orbit coupling a gap in r²SCAN is usually too narrow, so it needn't be nearer the real one than the gap without."], "values": {"formation_energy_eV_per_atom": -0.298, "energy_above_hull_meV_per_atom": 331, "cohesive_energy_eV_per_atom": 4.86, "band_gap_eV": 2.57, "gap_is_direct": false, "least_direct_gap_eV": 2.68, "density_g_per_cm3": 3.8, "volume_Å3_per_atom": 24.35, "magnetic_order": "none", "formation_energy_with_spin_orbit_eV_per_atom": -0.299, "band_gap_with_spin_orbit_eV": 2.46, "least_direct_gap_with_spin_orbit_eV": 2.59, "dimensions_of_bonding": 3, "is_polar": false, "nearest_neighbours_Å": {"C–N": 1.16, "Pt–C": 2.0, "Pt–Br": 2.51, "Cs–N": 3.15}, "neighbours": {"Cs": "5 N at 3.15 to 3.79 Å and 4 Br at 3.75 to 4.07 Å [1 more N at 4.09 Å]", "Pt": "4 C at 2.00 Å and 2 Br at 2.51 Å [PtC₄Br₂ octahedron]", "C1 and C2": "1 N at 1.16 Å and 1 Pt at 2.00 Å (N–C–Pt 177 to 178°)", "N1": "1 C at 1.16 Å and 2 Cs at 3.15 and 3.45 Å", "N2": "1 C at 1.16 Å and 3 Cs (1 at 3.22, 1 at 3.39 and 1 at 3.79 Å)", "Br": "1 Pt at 2.51 Å and 4 Cs at 3.75 to 4.07 Å"}, "shortest_distances_of_other_pairs_Å": {"Cs–C": 3.69}, "lowest_mixture_of_other_formulas": [{"formula": "N2", "space_group": "Pa-3", "share_of_atoms": 0.308, "formation_energy_eV_per_atom": -0.016, "structure_is_from": "the Materials Project"}, {"formula": "CsBr", "space_group": "Pm-3m", "share_of_atoms": 0.308, "formation_energy_eV_per_atom": -2.027, "structure_is_from": "the Materials Project"}, {"formula": "C", "share_of_atoms": 0.308}, {"formula": "Pt", "share_of_atoms": 0.077}], "energy_above_that_mixture_meV_per_atom": 331}, "structure": {"cell": {"a": 18.76, "b": 7.182, "c": 12.767, "beta": 132.6}, "sites": [["Cs", "8f", 0.1859, 0.4918, 0.0389], ["Pt", "4a", 0, 0, 0], ["C", "8f", 0.0643, 0.1699, 0.6673], ["C", "8f", 0.1182, 0.0196, 0.5274], ["N", "8f", 0.1046, 0.2676, 0.7649], ["N", "8f", 0.1875, 0.0363, 0.5458], ["Br", "8f", 0.0707, 0.2779, 0.1615]], "relaxed_in": "r²SCAN", "before_relaxation": {"source": "a calculated one from the Open Quantum Materials Database", "space_group": "C2/c", "cell": {"a": 18.435, "b": 7.309, "c": 12.443, "beta": 132.07}, "sites": [["Cs", "8f", 0.1812, 0.494, 0.0397], ["Pt", "4a", 0, 0, 0], ["C", "8f", 0.0629, 0.1746, 0.6666], ["C", "8f", 0.1208, 0.0186, 0.529], ["N", "8f", 0.1022, 0.278, 0.763], ["N", "8f", 0.1927, 0.0354, 0.5501], ["Br", "8f", 0.0728, 0.2683, 0.1709]]}}, "notes_on_the_results": {"notes": ["DFT reaches this structure both by itself and after a learned potential has taken the relaxation's first steps. No distortion of lower symmetry was looked for, except any that an order of spins or orbitals brings, so the crystal may be unstable against one.", "The formation energy is relative to bcc Cs, fcc Pt, graphite, N₂ molecules and solid Br₂.", "No moments survive from a start with parallel spins.", "The band gap is indirect, from the zone-boundary point k = (0.5, 0.5, 0) to Γ. The least direct gap lies at Γ. Here k is in the reciprocal axes of the conventional cell."]}, "run_times": {"relaxation_and_ground_state": ["The learned potential PET-MAD, first guess at the structure, which DFT may not use (26 atoms): 12 s on 4 vCPUs (Intel Xeon).", "r²SCAN single point, 3 runs (26 atoms): from 8 s (24 k-points, spin-polarised) to 12 s (18 k-points, spin-polarised) on 16 vCPUs (AMD EPYC), summing to 30 s.", "r²SCAN single point (26 atoms, 16 k-points): 13 s on 4 vCPUs (AMD EPYC).", "r²SCAN relaxation, 2 runs (26 atoms): 10 s (16 k-points, 4 steps) and 19 s (18 k-points, 11 steps) on 16 vCPUs (AMD EPYC).", "r²SCAN single point with band energies, 2 runs (26 atoms, 24 k-points): 9 s (bands at 27 k-points) and 15 s (bands at 46 k-points) on 16 vCPUs (AMD EPYC).", "r²SCAN+SOC single point with band energies, 2 runs (26 atoms, 16 k-points): 14 s (bands at 11 k-points) and 18 s (with a search for the band edges over many further k-points) on 16 vCPUs (AMD EPYC).", "Together these used 32 vCPU-minutes."]}}